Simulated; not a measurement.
{"formula": "LaRu2PdGa4", "space_group": "R-3m", "property": "electric field gradients and quadrupole couplings", "method": {"name": "r²SCAN", "program": "our DFT code", "known_error": "In our tests on 74 crystals, 83 quadrupole couplings of various elements lay typically 10% from the measured ones, and within 25% four times in five, though small ones can be far off."}, "notes": ["The gradients are for atoms at rest. Vzz is the tensor's principal value of largest size. A coupling is the size of eQVzz/h, for the isotope's tabulated quadrupole moment Q (Stone, IAEA, INDC(NDS)-0833, 2021). A site's number counts its element's sites in the structure's order.", "The gradient at Pd is what is left of large parts that cancel. In our repeats of gradients over 0.3 × 10²¹ V/m² that passed our other checks, our DFT code's and VASP's sizes differed by over a quarter at 3 of 36 sites of Pd and 12 of 55 of Pt."], "caution": "Some of these results are doubtful; see the notes after them.", "structure": {"cell": {"a": 4.253, "c": 26.832}, "sites": [["La", "3a", 0, 0, 0], ["Ru", "6c", 0, 0, 0.2287], ["Pd", "3b", 0, 0, 0.5], ["Ga", "6c", 0, 0, 0.1297], ["Ga", "6c", 0, 0, 0.405]], "relaxed_in": "r²SCAN", "starting_structure": "a calculated one from the Alexandria database"}, "values": {"sites": {"La": {"Vzz_1e21_V_per_m2": 1.45, "asymmetry": 0.0, "isotope": "139La", "quadrupole_coupling_size_MHz": 7.23, "highest_NQR_line_MHz": 1.55}, "Ru": {"Vzz_1e21_V_per_m2": 0.59, "asymmetry": 0.0, "isotope": "101Ru", "quadrupole_coupling_size_MHz": 6.53, "highest_NQR_line_MHz": 1.96}, "Pd": {"Vzz_1e21_V_per_m2": -0.54, "asymmetry": 0.0, "isotope": "105Pd", "quadrupole_coupling_size_MHz": 8.63, "highest_NQR_line_MHz": 2.59}, "Ga1": {"Vzz_1e21_V_per_m2": 3.18, "asymmetry": 0.0, "Vzz_axis": "along c (towards a neighbouring Ru)", "isotope": "69Ga", "quadrupole_coupling_size_MHz": 13.1, "highest_NQR_line_MHz": 6.57}, "Ga2": {"Vzz_1e21_V_per_m2": 1.39, "asymmetry": 0.0, "Vzz_axis": "along c (towards a neighbouring Pd)", "isotope": "69Ga", "quadrupole_coupling_size_MHz": 5.76, "highest_NQR_line_MHz": 2.88}}}, "ground_state": {"method": "r²SCAN", "program": "our DFT code", "energy_above_hull_meV_per_atom": 102, "magnetic_order": "none"}, "notes_on_the_results": {"notes": ["At Ga2, a coarser mesh of k-points changes the gradient by 6%.", "By Löwdin's projections, Ga1's p orbital along the axis of Vzz holds 0.67 electrons, and the two across it 0.72 each on average; Ga2's p orbital along the axis of Vzz holds 0.74 electrons, and the two across it 0.72 each on average. These counts move charge from anions to cations, so they compare only between sites with like neighbours, and to about 0.03 electron. In our tests an imbalance of under 0.2 electron followed the gradient poorly.", "At La, Ru and Pd, a coarser mesh of k-points may change the gradient by up to a quarter, or by 0.04 × 10²¹ V/m² where it is small."]}, "run_times": {"this_property": ["Our DFT code, r²SCAN single point with electric field gradients (8 atoms, 3,267 k-points): 11 s on 16 vCPUs (AMD EPYC).", "Our DFT code, r²SCAN single point with electric field gradients (8 atoms, 1,350 k-points): 76 s on 4 vCPUs (Intel Xeon).", "Our DFT code, r²SCAN single point (8 atoms, 722 k-points): 64 s on 4 vCPUs (Intel Xeon).", "Together these used 12 vCPU-minutes."]}}